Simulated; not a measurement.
{"formula": "RbHS3", "space_group": "P2_1", "property": "effective masses", "method": {"name": "r²SCAN+rVV10 without spin–orbit coupling or phonons, as the bare bands' conductivity masses, averaged over each edge's carriers at 300 K", "program": "The DFT code and BoltzTraP2 26.3.1", "known_error": "In our tests against HSE06 with spin–orbit coupling, r²SCAN's mean masses were 8% off for the electrons of 12 semiconductors and 13% off for the holes of nine, which were mostly too light."}, "notes": ["A carrier's mass is the harmonic mean over directions.", "The distance to the next band is the least at one k-point, among the states within 0.1 eV of the edge.", "Coordinates of k are in the reciprocal axes of the conventional cell.", "The remaining notes are on the crystal's structure and ground state.", "The gap in r²SCAN+rVV10 is typically 20 to 30% too narrow, by our tests."], "structure": {"cell": {"a": 4.992, "b": 7.81, "c": 6.426, "beta": 105.43}, "sites": [["Rb", "2a", 0.0373, 0, 0.3047], ["H", "2a", 0.2565, 0.0847, 0.8789], ["S", "2a", 0.0726, 0.4136, 0.21], ["S", "2a", 0.3578, 0.6024, 0.3327], ["S", "2a", 0.4788, 0.204, 0.9071]], "relaxed_in": "r²SCAN+rVV10", "starting_structure": "a calculated one from the Alexandria database"}, "values": {"electron_mass_mₑ": 2.9, "electron_masses_by_direction_mₑ": {"along b": 2.1, "at 3° from c": 2.7, "at 3° from the normal to the bc plane": 5.0}, "electron_density_of_states_mass_mₑ": 4.0, "effective_density_of_conduction_states_at_300_K_per_cm3": 2e+20, "conduction_bottom_at": "zone-boundary point k = (0.5, 0, −0.5)", "distance_to_the_next_conduction_band_eV": 0.15, "hole_mass_mₑ": 2.7, "hole_masses_by_direction_mₑ": {"at 5° from a": 1.1, "along b": 7.2, "at 5° from the normal to the ab plane": 16}, "hole_density_of_states_mass_mₑ": 4.9, "effective_density_of_valence_states_at_300_K_per_cm3": 2.7e+20, "valence_top_at": "zone-boundary point k = (0, 0, 0.5)", "distance_to_the_next_valence_band_eV": 0.0}, "ground_state": {"method": "r²SCAN+rVV10", "program": "dft", "energy_above_hull_meV_per_atom": 36, "magnetic_order": "none"}, "run_times": {"this_property": ["r²SCAN+rVV10 single point with band energies, 5 runs (10 atoms, 40 k-points): from 6 s (bands at 78 k-points) to 10 s (bands at 320 k-points) on 16 vCPUs (AMD EPYC), summing to 41 s.", "BoltzTraP2, band interpolation and Boltzmann transport (10 atoms, 4 bands, 586 irreducible k-points): 7 s on 4 vCPUs (AMD EPYC).", "Together these used 11 vCPU-minutes."]}}